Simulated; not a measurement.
{"formula": "Mg2Mo3O8", "space_group": "P6_3mc", "property": "Seebeck coefficient against doping and temperature", "of": {"carriers": "holes"}, "method": {"name": "Boltzmann equation at a constant relaxation time, on HSE06's bands with spin–orbit coupling, as our own script fitted them to its levels and r²SCAN's", "program": "The DFT code and BoltzTraP2 26.3.1", "known_error": "In our only tests with gaps over 1 eV in r²SCAN, on three oxides and TiCoSb, whose gaps reach 2.2 eV, it fell short of all 14 measured coefficients, typically by a third. Our checks add no k-points between the lines that a note describes, so a value can occasionally be off by several times what they show, above all where many bands cross near an edge, as in a supercell."}, "notes": ["Each mass is that of one parabolic band with as many holes and the same conductivity or Seebeck coefficient.", "The values without an axis are for grains of all orientations side by side.", "While one sign of carrier conducts, the coefficient depends on how the relaxation time changes with energy, and not on its length. The second set of values has scattering in proportion to the density of states, which in doped crystals missed measurements by more, nearly always falling short, and sometimes had the wrong sign.", "Doping only moves the Fermi level in the static crystal's bands, which is crude at 10²¹ per cm³. Phonon drag and polarons are left out, and whether the crystal can be so doped or so heated isn't calculated.", "The remaining notes are on the crystal's structure and ground state.", "In our tests on oxides, the gap in r²SCAN with a U missed measured ones by 0.5 eV on average, and was about as often too wide as too narrow.", "A U works against bonds between atoms of Mo or W, and favours moments in their place: in our tests with r²SCAN, it removed the pairs of MoO₂'s measured structure, and took the real La₂Mo₂O₇ from 9 to 67 meV per atom above the hull. This crystal has such bonds, so its energy above the hull is probably too high."], "caution": "Some of these results are doubtful; see the notes after them.", "values": {"net_doping_per_cm3": [1e+18, 1e+19, 1e+20, 1e+21], "seebeck_coefficient_microvolt_per_K": {"300 K": [851, 652, 453, 252], "600 K": [867, 669, 470, 269], "900 K": [873, 675, 476, 275]}, "seebeck_coefficient_with_scattering_by_density_of_states_microvolt_per_K": {"300 K": [867, 669, 470, 269], "600 K": [876, 678, 479, 278], "900 K": [883, 685, 486, 285]}, "seebeck_coefficient_by_axis_microvolt_per_K": {"a": {"300 K": [850, 652, 453, 251], "600 K": [862, 663, 464, 263], "900 K": [867, 669, 470, 268]}, "c": {"300 K": [null, null, null, null], "600 K": [null, null, null, null], "900 K": [null, null, null, null]}}, "conductivity_over_relaxation_time_1e18_per_ohm_m_s": {"300 K": [0.0013, 0.013, 0.13, 1.3], "600 K": [0.00094, 0.0094, 0.094, 0.92], "900 K": [0.00071, 0.0071, 0.071, 0.69]}, "conductivity_over_relaxation_time_by_axis_1e18_per_ohm_m_s": {"a": {"300 K": [0.0017, 0.017, 0.17, 1.7], "600 K": [0.0013, 0.013, 0.12, 1.2], "900 K": [0.00092, 0.0092, 0.091, 0.88]}, "c": {"300 K": [null, null, null, null], "600 K": [null, null, null, null], "900 K": [null, null, null, null]}}, "fermi_level_below_the_valence_band_top_eV": {"300 K": [-0.21, -0.15, -0.09, -0.03], "600 K": [-0.46, -0.34, -0.22, -0.1], "900 K": [-0.71, -0.53, -0.35, -0.17]}, "conductivity_mass_in_electron_masses": {"300 K": [22, 22, 22, 23], "600 K": [30, 30, 30, 31], "900 K": [40, 40, 40, 41]}, "seebeck_mass_in_electron_masses": {"300 K": [16, 16, 16, 15], "600 K": [9.0, 9.0, 9.0, 8.5], "900 K": [6.3, 6.3, 6.3, 6.0]}, "highest_power_factor_over_relaxation_time_1e10_W_per_m_K2_s": {"300 K": 7.9, "600 K": 6.6, "900 K": 5.2}, "doping_at_that_power_factor_per_cm3": {"300 K": 1e+21, "600 K": 1e+21, "900 K": 1e+21}, "seebeck_coefficient_at_that_power_factor_microvolt_per_K": {"300 K": 252, "600 K": 269, "900 K": 275}, "gap_of_these_bands_eV": 2.97}, "structure": {"cell": {"a": 5.764, "c": 9.91}, "sites": [["Mg", "2b", "1/3", "2/3", 0], ["Mg", "2b", "1/3", "2/3", 0.4347], ["Mo", "6c", 0.1456, 0.8544, 0.6964], ["O", "2a", 0, 0, 0.0532], ["O", "2b", "1/3", "2/3", 0.8021], ["O", "6c", 0.1677, 0.8323, 0.3128], ["O", "6c", 0.4873, 0.5127, 0.5801]], "relaxed_in": "r²SCAN+U (U = 2.7 eV on Mo)", "starting_structure": "a measured one from the Crystallography Open Database"}, "ground_state": {"method": "r²SCAN+U", "program": "dft", "energy_above_hull_meV_per_atom": 68, "magnetic_order": "none"}, "notes_on_the_results": {"notes": ["The holes are so heavy that they may hop rather than move in bands, which the calculation assumes.", "The bands are r²SCAN's, corrected by a fit to HSE06's own levels at 28 k-points. Near the edges the fit misses a point that is left out of it by about 4 meV, on average.", "The bands have a gap of 2.97 eV, against a gap of 1.98 eV in r²SCAN with spin–orbit coupling.", "Within 0.3 eV of their top, the valence bands have maxima at M (one valley), at M (3 valleys, 0.01 eV lower), at M (one valley, 0.09 eV lower) and at L (one valley, 0.17 eV lower). Valleys with a barrier of under 15 meV between them count as one. Where two bands cross, the interpolation can make the crossing look like a valley.", "The sums count the calculated bands' states within 1.2 eV of the band edges, with BoltzTraP2's limit on the Fermi function's argument (fd._FD_XMAX) set to 60. For the second set, our script finds the mean squared velocity at each energy in bins of 0.005 meV, on up to eight randomly shifted k-meshes.", "BoltzTraP2 interpolated the bands from 72 k-points that symmetry leaves distinct, and misses further points near the edges by about 1 meV. The crystal's lattice planes lie up to 9.9 Å apart, so each k-point near a band edge was put on a line of 16 across the zone, at right angles to those planes. As a check, the sums were repeated with lines of half as many, and with a Fourier series that is smoother from one line to the next, each time with other random shifts. That changes the given tables of Seebeck coefficients and conductivities by 2% or less, with a coefficient's size taken as at least 86 μV/K and at most 500. Any that it changes by over 5%, or doesn't give, is null, as is an axis's coefficient wherever its conductivity is. So is any mass or power factor that rests on one, or itself changes by over 10%, or whose best doping isn't settled.", "The highest power factor is sought among the dopings of 10¹⁷ to 10²¹ per cm³ that give the coefficient the carriers' own sign, and leave the Fermi level within 0.5 eV of the gap. At 300, 600 and 900 K it is still rising at one of those limits."]}, "run_times": {"this_property": ["r²SCAN single point, 2 runs (26 atoms): 14 s (48 k-points) and 32 s (196 k-points) on 4 vCPUs (Intel Xeon).", "r²SCAN single point with band energies (26 atoms, 48 k-points, bands at 49 k-points): 14 s on 16 vCPUs (AMD EPYC).", "r²SCAN single point with band energies (26 atoms, 48 k-points, bands at 18 k-points): 23 s on 4 vCPUs (AMD EPYC).", "r²SCAN+SOC single point with band energies, 5 runs (26 atoms, 48 k-points): from 18 s (bands at 4 k-points) to 95 s (bands at 54 k-points) on 16 vCPUs, summing to 3.8 min.", "Gaussian-process model of a hybrid's correction to the bands, 3 runs: 1 to 2 s each on 4 vCPUs, summing to 5 s.", "HSE06+SOC single point with band energies, 4 runs (26 atoms, 18 k-points, light settings): from 2.0 min (bands at 4 k-points) to 2.6 min (bands at 6 k-points) on 32 vCPUs (AMD EPYC), summing to 9.4 min.", "BoltzTraP2, band interpolation and Boltzmann transport, 3 runs (26 atoms, 24 bands): from 27 s to 31 s (both of those: 72 irreducible k-points) on 4 vCPUs (AMD EPYC), summing to 86 s.", "BoltzTraP2, band interpolation and search for valleys (26 atoms, 24 bands, 24 irreducible k-points): 3 s on 4 vCPUs (AMD EPYC).", "Together these used 6.2 vCPU-hours."]}}